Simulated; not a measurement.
{"material": "amorphous Si₀.₅Sr₀.₅O₁.₀₉N₀.₂₇ on GaN", "family": "amorphous insulators on GaN and silicon carbide", "design": {"channel": "GaN", "host": "Si", "guest": "Sr", "share": 0.5, "nitrogen": 0.2}, "what": "one cell of amorphous Si₀.₅Sr₀.₅O₁.₀₉N₀.₂₇", "formula": "Sr23N12O51Si23", "method": "Quenched from the melt with the learned potential PET-MAD, which also gave the vibrations, and relaxed with its cell in r²SCAN (our DFT code). The gap with vibrations is from one snapshot, so its difference from the gap at rest is noisy. A gap is at Γ. It passes over one filled level for every 20 anions, and up to as many empty ones that are spread over fewer than ten atoms. The optical permittivity is from r²SCAN in VASP.", "check_against_measurements": {"summary": "Barriers for holes were compared with 18 photoemission values from three groups, mostly of simple oxides on GaN. A change of insulator within one group's values was 0.63 eV off, against 1.03 eV for predicting no change, but among the metal oxides alone it was hardly better than predicting no change. Barriers for electrons failed the same check (1.6 eV off, no better than no change), and oxynitrides, the interface's own dipole and the other properties are unchecked.", "properties": {"barrier for holes": {"bar": "missed, with an error in a change of 0.63 eV, where 0.5 was allowed and predicting no change gives 1.03", "least_change_taken_as_resolved": "0.65 eV"}}, "failed": {"barrier for electrons": "an error in a change of 1.63 eV, against a bar of 0.50 and 1.60 for predicting no change"}}, "caveats": ["By our own rule, a cell is partly crystallised if its cations' strongest Bragg peak is over half a perfect crystal's. Glassy ones have 0.15 to 0.4 of it, and some lie between.", "The hybrid's gaps of these glasses can miss those of real films by about 2 eV either way. Silica's is 9.9 eV against a measured 8.9 (Afanas'ev and Stesmans, 2000), and MgO's barriers on GaN are 2.3 eV for holes and 0.1 for electrons, against a measured 1.2 and 2.8 (Supardan and colleagues, 2019)."], "caution": "Some of these results are doubtful; see the notes after them.", "quench_ps": 13.8, "partly_crystallised": false, "density_g_cm3": 3.572, "optical_permittivity_zz": 2.862, "gap_ev": {"r2scan": 3.481, "hse06": 4.347, "dielectric_dependent_pbe0": 5.903, "dielectric_dependent_pbe0_with_vibrations": 5.93}, "cations": {"Si": {"anions_around": 3.913, "median_bond_angstrom": 1.649}, "Sr": {"anions_around": 6.478, "median_bond_angstrom": 2.59}}, "largest_force_left_ev_angstrom": 0.025, "structure_from_learned_potential": {"lattice_angstrom": [[11.963, 0.0, 0.0], [0.0, 11.963, 0.0], [0.0, 0.0, 11.963]], "sites_fractional": [["O", 0.5352, 0.665, 0.855], ["O", 0.4258, 0.3857, 0.1653], ["O", 0.5285, 0.8094, 0.5659], ["Sr", 0.3557, 0.9479, 0.5692], ["N", 0.9082, 0.136, 0.0973], ["O", 0.932, 0.1455, 0.8665], ["Sr", 0.0899, 0.0155, 0.8638], ["Sr", 0.4216, 0.6746, 0.6755], ["Si", 0.1785, 0.7017, 0.5119], ["O", 0.5283, 0.1867, 0.9138], ["Si", 0.4123, 0.4331, 0.6064], ["O", 0.7833, 0.7818, 0.9928], ["N", 0.7298, 0.8852, 0.4772], ["Sr", 0.33, 0.1856, 0.8895], ["Sr", 0.2185, 0.3733, 0.1181], ["O", 0.3966, 0.136, 0.516], ["Si", 0.37, 0.9279, 0.8785], ["Sr", 0.4776, 0.6916, 0.3928], ["N", 0.012, 0.8576, 0.9834], ["O", 0.1281, 0.6643, 0.6319], ["Si", 0.0664, 0.0084, 0.6135], ["Si", 0.6138, 0.1893, 0.0154], ["Si", 0.8561, 0.1765, 0.9761], ["Sr", 0.1384, 0.7118, 0.8265], ["O", 0.1678, 0.2082, 0.0064], ["N", 0.1919, 0.3658, 0.3434], ["Si", 0.7333, 0.8495, 0.3446], ["O", 0.4915, 0.5311, 0.5629], ["O", 0.5794, 0.1284, 0.1296], ["N", 0.8125, 0.2954, 0.2634], ["Si", 0.9265, 0.531, 0.0965], ["O", 0.1671, 0.0226, 0.5213], ["O", 0.9523, 0.3293, 0.7267], ["O", 0.9022, 0.6204, 0.4962], ["Sr", 0.1103, 0.0719, 0.122], ["O", 0.2752, 0.9837, 0.9559], ["Si", 0.8508, 0.4146, 0.3213], ["N", 0.9686, 0.6718, 0.0818], ["O", 0.3589, 0.7863, 0.2134], ["Si", 0.8914, 0.1793, 0.2357], ["N", 0.0553, 0.1296, 0.6855], ["O", 0.9299, 0.6959, 0.8415], ["O", 0.0901, 0.7854, 0.4547], ["Sr", 0.2221, 0.2204, 0.571], ["Si", 0.6636, 0.7931, 0.5606], ["Si", 0.5129, 0.194, 0.5486], ["Si", 0.4167, 0.505, 0.2245], ["O", 0.3909, 0.0025, 0.7684], ["O", 0.8837, 0.5207, 0.2345], ["O", 0.8467, 0.0653, 0.2991], ["Sr", 0.0296, 0.486, 0.6164], ["N", 0.4937, 0.8891, 0.9453], ["Si", 0.4601, 0.7543, 0.9197], ["Sr", 0.0517, 0.3465, 0.9026], ["O", 0.6811, 0.6671, 0.4905], ["O", 0.9493, 0.98, 0.549], ["Sr", 0.4908, 0.4733, 0.9603], ["Sr", 0.0009, 0.6711, 0.3208], ["O", 0.409, 0.681, 0.0229], ["O", 0.5321, 0.5729, 0.2195], ["O", 0.8148, 0.1658, 0.6788], ["O", 0.8446, 0.3105, 0.9527], ["Sr", 0.803, 0.9484, 0.1223], ["Si", 0.3148, 0.7007, 0.1231], ["O", 0.3099, 0.4035, 0.9341], ["O", 0.1955, 0.7284, 0.0596], ["O", 0.6738, 0.432, 0.8635], ["O", 0.7607, 0.4738, 0.4069], ["O", 0.2339, 0.3025, 0.758], ["Sr", 0.6112, 0.0194, 0.797], ["O", 0.3069, 0.5697, 0.1653], ["Si", 0.7777, 0.5688, 0.5098], ["Sr", 0.7102, 0.664, 0.1599], ["O", 0.4824, 0.3142, 0.6197], ["O", 0.1746, 0.5833, 0.4288], ["Sr", 0.6949, 0.333, 0.6834], ["O", 0.0943, 0.9041, 0.7013], ["O", 0.3064, 0.7453, 0.5175], ["O", 0.373, 0.5047, 0.3546], ["Sr", 0.7361, 0.6295, 0.8121], ["Sr", 0.9314, 0.7909, 0.6172], ["O", 0.7703, 0.5131, 0.6317], ["N", 0.6342, 0.8446, 0.25], ["Si", 0.0701, 0.7827, 0.0904], ["N", 0.0318, 0.1951, 0.2829], ["Sr", 0.7648, 0.0889, 0.4987], ["O", 0.5882, 0.1223, 0.6352], ["O", 0.7278, 0.1228, 0.9617], ["O", 0.8517, 0.8105, 0.2919], ["O", 0.7227, 0.7865, 0.6813], ["O", 0.6513, 0.3223, 0.0466], ["Si", 0.2559, 0.4681, 0.4206], ["Si", 0.0669, 0.3144, 0.3388], ["Sr", 0.4862, 0.9382, 0.1521], ["Si", 0.9127, 0.7524, 0.9644], ["O", 0.5976, 0.2263, 0.4483], ["Si", 0.2679, 0.4241, 0.8054], ["O", 0.3433, 0.7902, 0.8403], ["Sr", 0.0274, 0.9604, 0.3697], ["O", 0.0793, 0.8528, 0.2037], ["O", 0.1611, 0.5064, 0.8044], ["O", 0.3838, 0.4718, 0.7426], ["Sr", 0.5965, 0.2913, 0.2629], ["Si", 0.7457, 0.4019, 0.9744], ["O", 0.029, 0.4468, 0.0799], ["N", 0.2852, 0.4217, 0.5476], ["Si", 0.9376, 0.1941, 0.7255], ["N", 0.802, 0.5171, 0.028], ["O", 0.9711, 0.3956, 0.3943]]}, "structure_after_r2scan": {"lattice_angstrom": [[11.849, 0.21, 0.159], [0.21, 11.773, 0.222], [0.159, 0.222, 12.158]], "sites_fractional": [["O", 0.529, 0.6644, 0.8512], ["O", 0.434, 0.3838, 0.1765], ["O", 0.5208, 0.8076, 0.569], ["Sr", 0.3492, 0.9374, 0.5761], ["N", 0.9257, 0.1383, 0.1026], ["O", 0.9432, 0.143, 0.875], ["Sr", 0.109, 0.015, 0.8561], ["Sr", 0.422, 0.6633, 0.6731], ["Si", 0.1719, 0.6977, 0.5115], ["O", 0.5675, 0.2028, 0.8798], ["Si", 0.4024, 0.426, 0.5913], ["O", 0.7784, 0.795, 0.9902], ["N", 0.7175, 0.8949, 0.4713], ["Sr", 0.3577, 0.1916, 0.9119], ["Sr", 0.2256, 0.3838, 0.1159], ["O", 0.4031, 0.1194, 0.514], ["Si", 0.3614, 0.9408, 0.8694], ["Sr", 0.4732, 0.696, 0.3915], ["N", 0.0103, 0.8574, 0.9743], ["O", 0.12, 0.6576, 0.6309], ["Si", 0.0617, 0.0081, 0.6137], ["Si", 0.6194, 0.1905, 0.9997], ["Si", 0.8667, 0.1748, 0.985], ["Sr", 0.1323, 0.7115, 0.8202], ["O", 0.1865, 0.2191, 0.0162], ["N", 0.1899, 0.3744, 0.3289], ["Si", 0.7155, 0.8542, 0.3432], ["O", 0.4759, 0.5281, 0.543], ["O", 0.5434, 0.1318, 0.0952], ["N", 0.8145, 0.2935, 0.2676], ["Si", 0.9246, 0.5301, 0.1], ["O", 0.1658, 0.0221, 0.5232], ["O", 0.951, 0.3307, 0.7351], ["O", 0.8988, 0.6076, 0.5118], ["Sr", 0.1328, 0.0698, 0.1212], ["O", 0.2888, 0.982, 0.9775], ["Si", 0.8494, 0.4116, 0.3262], ["N", 0.9619, 0.6733, 0.0801], ["O", 0.3434, 0.7915, 0.2187], ["Si", 0.9011, 0.1785, 0.238], ["N", 0.0508, 0.1293, 0.6833], ["O", 0.9241, 0.6976, 0.8412], ["O", 0.0809, 0.7846, 0.4545], ["Sr", 0.239, 0.2042, 0.6046], ["Si", 0.658, 0.7992, 0.559], ["Si", 0.5162, 0.1814, 0.5428], ["Si", 0.4218, 0.5066, 0.2274], ["O", 0.3262, 0.0247, 0.7679], ["O", 0.8858, 0.519, 0.238], ["O", 0.8539, 0.0618, 0.3001], ["Sr", 0.0412, 0.4724, 0.6122], ["N", 0.4995, 0.9063, 0.9026], ["Si", 0.4615, 0.769, 0.9042], ["Sr", 0.0569, 0.3446, 0.9059], ["O", 0.6804, 0.6715, 0.4955], ["O", 0.947, 0.983, 0.5485], ["Sr", 0.5001, 0.494, 0.9869], ["Sr", 0.9912, 0.6703, 0.3266], ["O", 0.4211, 0.7227, 0.0281], ["O", 0.536, 0.5751, 0.2193], ["O", 0.8102, 0.1608, 0.7008], ["O", 0.8483, 0.3103, 0.9546], ["Sr", 0.8353, 0.9416, 0.1305], ["Si", 0.3159, 0.7123, 0.1217], ["O", 0.3383, 0.4091, 0.9319], ["O", 0.1939, 0.7308, 0.0618], ["O", 0.6732, 0.4423, 0.876], ["O", 0.7607, 0.474, 0.4127], ["O", 0.2414, 0.2971, 0.7799], ["Sr", 0.6625, 0.009, 0.7872], ["O", 0.3242, 0.5738, 0.148], ["Si", 0.7706, 0.5617, 0.5182], ["Sr", 0.7103, 0.6732, 0.1646], ["O", 0.4758, 0.304, 0.6061], ["O", 0.166, 0.5827, 0.4299], ["Sr", 0.6663, 0.3221, 0.7119], ["O", 0.0877, 0.8988, 0.7008], ["O", 0.2993, 0.7401, 0.5182], ["O", 0.3639, 0.514, 0.3495], ["Sr", 0.7356, 0.6289, 0.8061], ["Sr", 0.9295, 0.7874, 0.6152], ["O", 0.7438, 0.5036, 0.6368], ["N", 0.6144, 0.8506, 0.2539], ["Si", 0.0628, 0.7822, 0.0854], ["N", 0.0414, 0.1897, 0.284], ["Sr", 0.7709, 0.0955, 0.4987], ["O", 0.5933, 0.1147, 0.6345], ["O", 0.7415, 0.1145, 0.9804], ["O", 0.8318, 0.7986, 0.2922], ["O", 0.7181, 0.7986, 0.6778], ["O", 0.6544, 0.3169, 0.0487], ["Si", 0.249, 0.4651, 0.414], ["Si", 0.0712, 0.3104, 0.3367], ["Sr", 0.4774, 0.932, 0.126], ["Si", 0.908, 0.7562, 0.9603], ["O", 0.5983, 0.2119, 0.4392], ["Si", 0.2797, 0.4219, 0.8116], ["O", 0.3367, 0.8, 0.8364], ["Sr", 0.0384, 0.9681, 0.3723], ["O", 0.0571, 0.855, 0.1955], ["O", 0.1697, 0.5064, 0.8158], ["O", 0.3815, 0.4637, 0.7249], ["Sr", 0.5974, 0.2672, 0.2531], ["Si", 0.7481, 0.4042, 0.9813], ["O", 0.0308, 0.4459, 0.0784], ["N", 0.2738, 0.4083, 0.5392], ["Si", 0.9351, 0.1947, 0.7356], ["N", 0.7991, 0.5174, 0.0369], ["O", 0.9693, 0.3852, 0.3979]]}, "notes_on_the_results": {"known_limit": "Against 12 measured cases on GaN and SiC, ten of this method's conduction edges were within about 0.8 eV, as often high as low. MgO's was about 3 eV too low, and that of an oxide of Al and Ti 1.5 eV too high. So a change in the barrier for electrons between insulators was no better than predicting none. "}, "run_times": ["r²SCAN and HSE06 on the channel's crystal in our DFT code (4 atoms): 11 s on 16 vCPUs (Intel Xeon).", "melt, quench and vibrations of the glass with PET-MAD, 6 runs (109 atoms): 3,058 to 3,167 s each on 4 vCPUs (AMD EPYC).", "r²SCAN relaxation of the glass in our DFT code, 6 runs (109 atoms): 121 to 418 s each on 16 vCPUs (AMD EPYC, Intel Xeon).", "levels of the glass in our DFT code, once with HSE06 and twice with dielectric-dependent PBE0, 6 runs (109 atoms): 290 to 366 s each on 16 vCPUs (Intel Xeon).", "melt and quench of the insulator on the channel with PET-MAD, 10 runs (294 atoms): 834 to 1,782 s each on 16 vCPUs (AMD EPYC, Intel Xeon).", "r²SCAN relaxation of the stack in our DFT code, 10 runs (384 atoms): 383 to 1,456 s each on 16 vCPUs (Intel Xeon)."]}